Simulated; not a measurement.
{"series": "On fluorinated monoclinic HfO₂(-111), with 18.3 F per nm², MCl₄ hands one Cl to one Hf atom, and leaves with one of the surface's halogen atoms", "what_changes": "the central atom M", "about": "These values are gathered from the members' own records, and the series may have further members that aren't given here. A pair of members is compared in the methods that have both. The methods disagree on it if two put it in opposite orders, each by more than any stated margin, and it's otherwise too close to tell if one is within that margin. Signs are counted likewise. A percentage is null where the mean size is within the margin. Agreement between methods doesn't show that they're right.", "quantities": [{"quantity": "the barrier from the lowest earlier minimum on the surface to the saddle, in eV", "methods_and_checks": ["A model of a step in thermal atomic layer etching. Materials and reagents are varied systematically, so this pair needn't be a known or workable etch. A star marks what is bound to the surface. Each gas is the one written molecule, though some would condense or form dimers, as those of Al and Ga do strongly. Plane-wave PAW DFT on slabs in the DFT code, with no zero-point terms. A learned potential proposed the structures, r²SCAN+rVV10 converged them, and any other method is a single point on those. This sort missed our check against the temperatures at which chlorosilanes begin to exchange Cl for F on fluoride powders, which tests only an order. Over 14 cases, the path's highest point over the free reagent in r²SCAN+rVV10 put 16 of 22 like pairs (73%) in the measured order, where the mark was 75% and chance gives 50%. No other reagent or sort of surface was tested. Si(CH₃)₄, which doesn't react, lay above SiCl₄ on 5 of the 5 fluorides that have both values, where the mark was 5 of 6. No single step's measured barrier was found. RPBE has no dispersion term, so can put a state that dispersion binds, as it does a large adsorbed molecule, far too high. The methods' agreement is therefore also counted without it. A search with twice the effort and another seed led DFT to a highest saddle or a product over 0.1 eV lower in 8 of 28 repeated cases (by up to 1.19 eV), and to another sort of outcome in 3. On bare oxides alone, it found a lower one in 4 of 7. "], "members": [{"member": "C", "note": "F* + CCl₄ → Cl* + CFCl₃. C goes to a terminal F of the same Hf atom. On its way CCl₃ is held as a cation, with a Bader charge of +0.9. In r²SCAN+rVV10 this path's own products lie 0.5 eV above the saddle. In r²SCAN+rVV10 another proposed path, which wasn't followed, has a saddle 0.2 eV lower. It's on the prepared surface, which can rebuild to a lower form. Its own record lists a doubt.", "r²SCAN+rVV10": 1.02, "HSE06-D3(BJ)": 1.16, "rev-vdW-DF2": 1.1, "RPBE": 1.73, "ωB97M-V": 1.11}, {"member": "Ge", "note": "F* + GeCl₄ → Cl* + GeFCl₃. Ge goes to a terminal F of the same Hf atom. In r²SCAN+rVV10 this path's own products lie 0.8 eV above the saddle. It's on the prepared surface, which can rebuild to a lower form. Its own record lists a doubt.", "r²SCAN+rVV10": 1.05, "HSE06-D3(BJ)": 1.15, "rev-vdW-DF2": 1.12, "RPBE": 1.59, "ωB97M-V": 1.04}, {"member": "Si", "note": "F* + SiCl₄ → Cl* + SiFCl₃. Si goes to a terminal F of the same Hf atom. It's on the prepared surface, which can rebuild to a lower form. Its own record lists a doubt.", "r²SCAN+rVV10": 1.12, "HSE06-D3(BJ)": 1.17, "rev-vdW-DF2": 1.16, "RPBE": 1.64, "ωB97M-V": 1.1}, {"member": "Sn", "note": "F* + SnCl₄ → Cl* + SnFCl₃. Sn goes to a bridging F that isn't bonded to that Hf atom. The path starts after a move of one of the surface's F, whose barrier is unknown. In r²SCAN+rVV10 this path's own products lie 0.5 eV above the saddle. In r²SCAN+rVV10 another proposed path, which the kept run didn't follow, has a saddle 0.2 eV lower. It's on the prepared surface, which can rebuild to a lower form. Its path's highest saddle is another motion's."}, {"member": "Ti", "note": "F* + TiCl₄ → Cl* + TiFCl₃. Ti goes to a bridging F that isn't bonded to that Hf atom. The path starts after a move of one of the surface's F, whose barrier is unknown. In r²SCAN+rVV10 this path's own products lie 0.4 eV above the saddle. No path was converged up to one of its minima, so a higher saddle may lie there. Once the gas had left, the ligand moved to another atom. It's on the prepared surface, which can rebuild to a lower form. Its path's highest saddle is another motion's."}], "agreement": {"margin": 0.03, "all methods but RPBE": {"on_each_member's_sign": {"agree": 3, "disagree": 0}, "on_each_pair's_order": {"agree": 0, "disagree": 0, "too_close_to_tell": 3}}, "all methods": {"on_each_member's_sign": {"agree": 3, "disagree": 0}, "on_each_pair's_order": {"agree": 0, "disagree": 1, "too_close_to_tell": 2}}, "HSE06-D3(BJ) against r²SCAN+rVV10": {"on_each_member's_sign": {"agree": 3, "disagree": 0}, "on_each_pair's_order": {"agree": 0, "disagree": 0, "too_close_to_tell": 3}, "mean_difference": 0.0967, "mean_absolute_difference_as_percent_of_the_mean_size": 9.1, "mean_absolute_difference_in_changes_between_members_as_percent_of_their_mean_size": 90.0}, "rev-vdW-DF2 against r²SCAN+rVV10": {"on_each_member's_sign": {"agree": 3, "disagree": 0}, "on_each_pair's_order": {"agree": 2, "disagree": 0, "too_close_to_tell": 1}, "mean_difference": 0.0633, "mean_absolute_difference_as_percent_of_the_mean_size": 6.0, "mean_absolute_difference_in_changes_between_members_as_percent_of_their_mean_size": 40.0}, "ωB97M-V against r²SCAN+rVV10": {"on_each_member's_sign": {"agree": 3, "disagree": 0}, "on_each_pair's_order": {"agree": 1, "disagree": 0, "too_close_to_tell": 2}, "mean_difference": 0.02, "mean_absolute_difference_as_percent_of_the_mean_size": 3.8, "mean_absolute_difference_in_changes_between_members_as_percent_of_their_mean_size": 110.0}, "RPBE against r²SCAN+rVV10": {"on_each_member's_sign": {"agree": 3, "disagree": 0}, "on_each_pair's_order": {"agree": 1, "disagree": 1, "too_close_to_tell": 1}, "mean_difference": 0.59, "mean_absolute_difference_as_percent_of_the_mean_size": 55.5, "mean_absolute_difference_in_changes_between_members_as_percent_of_their_mean_size": 190.0}}}, {"quantity": "the largest rise on the whole way from the reactants to the products, any desorption included, in eV", "methods_and_checks": ["A model of a step in thermal atomic layer etching. Materials and reagents are varied systematically, so this pair needn't be a known or workable etch. A star marks what is bound to the surface. Each gas is the one written molecule, though some would condense or form dimers, as those of Al and Ga do strongly. Plane-wave PAW DFT on slabs in the DFT code, with no zero-point terms. A learned potential proposed the structures, r²SCAN+rVV10 converged them, and any other method is a single point on those. This sort missed our check against the temperatures at which chlorosilanes begin to exchange Cl for F on fluoride powders, which tests only an order. Over 14 cases, the path's highest point over the free reagent in r²SCAN+rVV10 put 16 of 22 like pairs (73%) in the measured order, where the mark was 75% and chance gives 50%. No other reagent or sort of surface was tested. Si(CH₃)₄, which doesn't react, lay above SiCl₄ on 5 of the 5 fluorides that have both values, where the mark was 5 of 6. No single step's measured barrier was found. RPBE has no dispersion term, so can put a state that dispersion binds, as it does a large adsorbed molecule, far too high. The methods' agreement is therefore also counted without it. A search with twice the effort and another seed led DFT to a highest saddle or a product over 0.1 eV lower in 8 of 28 repeated cases (by up to 1.19 eV), and to another sort of outcome in 3. On bare oxides alone, it found a lower one in 4 of 7. "], "members": [{"member": "C", "note": "F* + CCl₄ → Cl* + CFCl₃. C goes to a terminal F of the same Hf atom. On its way CCl₃ is held as a cation, with a Bader charge of +0.9. In r²SCAN+rVV10 this path's own products lie 0.5 eV above the saddle. In r²SCAN+rVV10 another proposed path, which wasn't followed, has a saddle 0.2 eV lower. It's on the prepared surface, which can rebuild to a lower form. Its path ends far above the lowest product."}, {"member": "Ge", "note": "F* + GeCl₄ → Cl* + GeFCl₃. Ge goes to a terminal F of the same Hf atom. In r²SCAN+rVV10 this path's own products lie 0.8 eV above the saddle. It's on the prepared surface, which can rebuild to a lower form. Its path ends far above the lowest product."}, {"member": "Si", "note": "F* + SiCl₄ → Cl* + SiFCl₃. Si goes to a terminal F of the same Hf atom. It's on the prepared surface, which can rebuild to a lower form. Its path ends far above the lowest product."}, {"member": "Sn", "note": "F* + SnCl₄ → Cl* + SnFCl₃. Sn goes to a bridging F that isn't bonded to that Hf atom. The path starts after a move of one of the surface's F, whose barrier is unknown. In r²SCAN+rVV10 this path's own products lie 0.5 eV above the saddle. In r²SCAN+rVV10 another proposed path, which the kept run didn't follow, has a saddle 0.2 eV lower. Its path's highest saddle is another motion's. It's on the prepared surface, which can rebuild to a lower form. In r²SCAN+rVV10 it is the leaving molecule's desorption (with any later settling of the surface), after the exchange, from the most strongly bound state that a separate search found, into which no path was calculated. Along the path alone it's 1.30 eV. Its own record lists a doubt.", "r²SCAN+rVV10": 1.51, "HSE06-D3(BJ)": 1.56, "rev-vdW-DF2": 1.14, "RPBE": 1.5, "ωB97M-V": 1.53}, {"member": "Ti", "note": "F* + TiCl₄ → Cl* + TiFCl₃. Ti goes to a bridging F that isn't bonded to that Hf atom. The path starts after a move of one of the surface's F, whose barrier is unknown. In r²SCAN+rVV10 this path's own products lie 0.4 eV above the saddle. No path was converged up to one of its minima, so a higher saddle may lie there. Once the gas had left, the ligand moved to another atom. Its path's highest saddle is another motion's. It's on the prepared surface, which can rebuild to a lower form. In r²SCAN+rVV10 it is the leaving molecule's desorption (with any later settling of the surface), after the exchange, from the most strongly bound state that a separate search found, into which no path was calculated. Along the path alone it's 1.10 eV. Its own record lists a doubt.", "r²SCAN+rVV10": 1.3, "HSE06-D3(BJ)": 1.37, "rev-vdW-DF2": 0.88, "RPBE": 1.62, "ωB97M-V": 1.33}], "agreement": {"margin": 0.03, "all methods but RPBE": {"on_each_member's_sign": {"agree": 2, "disagree": 0}, "on_each_pair's_order": {"agree": 1, "disagree": 0}}, "all methods": {"on_each_member's_sign": {"agree": 2, "disagree": 0}, "on_each_pair's_order": {"agree": 0, "disagree": 1}}, "HSE06-D3(BJ) against r²SCAN+rVV10": {"on_each_member's_sign": {"agree": 2, "disagree": 0}, "on_each_pair's_order": {"agree": 1, "disagree": 0}, "mean_difference": 0.06, "mean_absolute_difference_as_percent_of_the_mean_size": 4.3, "mean_absolute_difference_in_changes_between_members_as_percent_of_their_mean_size": 9.5}, "rev-vdW-DF2 against r²SCAN+rVV10": {"on_each_member's_sign": {"agree": 2, "disagree": 0}, "on_each_pair's_order": {"agree": 1, "disagree": 0}, "mean_difference": -0.395, "mean_absolute_difference_as_percent_of_the_mean_size": 28.1, "mean_absolute_difference_in_changes_between_members_as_percent_of_their_mean_size": 23.8}, "ωB97M-V against r²SCAN+rVV10": {"on_each_member's_sign": {"agree": 2, "disagree": 0}, "on_each_pair's_order": {"agree": 1, "disagree": 0}, "mean_difference": 0.025, "mean_absolute_difference_as_percent_of_the_mean_size": 1.8, "mean_absolute_difference_in_changes_between_members_as_percent_of_their_mean_size": 4.8}, "RPBE against r²SCAN+rVV10": {"on_each_member's_sign": {"agree": 2, "disagree": 0}, "on_each_pair's_order": {"agree": 0, "disagree": 1}, "mean_difference": 0.155, "mean_absolute_difference_as_percent_of_the_mean_size": 11.7, "mean_absolute_difference_in_changes_between_members_as_percent_of_their_mean_size": 157.1}}}, {"quantity": "the saddle's energy from the gas, in eV", "methods_and_checks": ["A model of a step in thermal atomic layer etching. Materials and reagents are varied systematically, so this pair needn't be a known or workable etch. A star marks what is bound to the surface. Each gas is the one written molecule, though some would condense or form dimers, as those of Al and Ga do strongly. Plane-wave PAW DFT on slabs in the DFT code, with no zero-point terms. A learned potential proposed the structures, r²SCAN+rVV10 converged them, and any other method is a single point on those. This sort missed our check against the temperatures at which chlorosilanes begin to exchange Cl for F on fluoride powders, which tests only an order. Over 14 cases, the path's highest point over the free reagent in r²SCAN+rVV10 put 16 of 22 like pairs (73%) in the measured order, where the mark was 75% and chance gives 50%. No other reagent or sort of surface was tested. Si(CH₃)₄, which doesn't react, lay above SiCl₄ on 5 of the 5 fluorides that have both values, where the mark was 5 of 6. No single step's measured barrier was found. RPBE has no dispersion term, so can put a state that dispersion binds, as it does a large adsorbed molecule, far too high. The methods' agreement is therefore also counted without it. A search with twice the effort and another seed led DFT to a highest saddle or a product over 0.1 eV lower in 8 of 28 repeated cases (by up to 1.19 eV), and to another sort of outcome in 3. On bare oxides alone, it found a lower one in 4 of 7. "], "members": [{"member": "C", "note": "F* + CCl₄ → Cl* + CFCl₃. C goes to a terminal F of the same Hf atom. On its way CCl₃ is held as a cation, with a Bader charge of +0.9. In r²SCAN+rVV10 this path's own products lie 0.5 eV above the saddle. In r²SCAN+rVV10 another proposed path, which wasn't followed, has a saddle 0.2 eV lower. It's on the prepared surface, which can rebuild to a lower form. Its own record lists a doubt.", "r²SCAN+rVV10": 0.55, "HSE06-D3(BJ)": 0.65, "rev-vdW-DF2": 0.75, "RPBE": 1.99, "ωB97M-V": 0.62}, {"member": "Ge", "note": "F* + GeCl₄ → Cl* + GeFCl₃. Ge goes to a terminal F of the same Hf atom. In r²SCAN+rVV10 this path's own products lie 0.8 eV above the saddle. It's on the prepared surface, which can rebuild to a lower form. Its own record lists a doubt.", "r²SCAN+rVV10": 0.57, "HSE06-D3(BJ)": 0.54, "rev-vdW-DF2": 0.76, "RPBE": 1.94, "ωB97M-V": 0.52}, {"member": "Si", "note": "F* + SiCl₄ → Cl* + SiFCl₃. Si goes to a terminal F of the same Hf atom. It's on the prepared surface, which can rebuild to a lower form. Its own record lists a doubt.", "r²SCAN+rVV10": 0.66, "HSE06-D3(BJ)": 0.59, "rev-vdW-DF2": 0.81, "RPBE": 1.97, "ωB97M-V": 0.6}, {"member": "Sn", "note": "F* + SnCl₄ → Cl* + SnFCl₃. Sn goes to a bridging F that isn't bonded to that Hf atom. The path starts after a move of one of the surface's F, whose barrier is unknown. In r²SCAN+rVV10 this path's own products lie 0.5 eV above the saddle. In r²SCAN+rVV10 another proposed path, which the kept run didn't follow, has a saddle 0.2 eV lower. It's on the prepared surface, which can rebuild to a lower form. Its path's highest saddle is another motion's."}, {"member": "Ti", "note": "F* + TiCl₄ → Cl* + TiFCl₃. Ti goes to a bridging F that isn't bonded to that Hf atom. The path starts after a move of one of the surface's F, whose barrier is unknown. In r²SCAN+rVV10 this path's own products lie 0.4 eV above the saddle. No path was converged up to one of its minima, so a higher saddle may lie there. Once the gas had left, the ligand moved to another atom. It's on the prepared surface, which can rebuild to a lower form. Its path's highest saddle is another motion's."}], "agreement": {"margin": 0.03, "all methods but RPBE": {"on_each_member's_sign": {"agree": 3, "disagree": 0}, "on_each_pair's_order": {"agree": 1, "disagree": 1, "too_close_to_tell": 1}}, "all methods": {"on_each_member's_sign": {"agree": 3, "disagree": 0}, "on_each_pair's_order": {"agree": 0, "disagree": 1, "too_close_to_tell": 2}}, "HSE06-D3(BJ) against r²SCAN+rVV10": {"on_each_member's_sign": {"agree": 3, "disagree": 0}, "on_each_pair's_order": {"agree": 1, "disagree": 1, "too_close_to_tell": 1}, "mean_difference": 0.0, "mean_absolute_difference_as_percent_of_the_mean_size": 11.2, "mean_absolute_difference_in_changes_between_members_as_percent_of_their_mean_size": 154.5}, "rev-vdW-DF2 against r²SCAN+rVV10": {"on_each_member's_sign": {"agree": 3, "disagree": 0}, "on_each_pair's_order": {"agree": 2, "disagree": 0, "too_close_to_tell": 1}, "mean_difference": 0.18, "mean_absolute_difference_as_percent_of_the_mean_size": 30.3, "mean_absolute_difference_in_changes_between_members_as_percent_of_their_mean_size": 45.5}, "ωB97M-V against r²SCAN+rVV10": {"on_each_member's_sign": {"agree": 3, "disagree": 0}, "on_each_pair's_order": {"agree": 1, "disagree": 0, "too_close_to_tell": 2}, "mean_difference": -0.0133, "mean_absolute_difference_as_percent_of_the_mean_size": 10.1, "mean_absolute_difference_in_changes_between_members_as_percent_of_their_mean_size": 118.2}, "RPBE against r²SCAN+rVV10": {"on_each_member's_sign": {"agree": 3, "disagree": 0}, "on_each_pair's_order": {"agree": 0, "disagree": 0, "too_close_to_tell": 3}, "mean_difference": 1.37, "mean_absolute_difference_as_percent_of_the_mean_size": 231.5, "mean_absolute_difference_in_changes_between_members_as_percent_of_their_mean_size": 118.2}}}, {"quantity": "the adsorption energy, in eV", "methods_and_checks": ["A model of a step in thermal atomic layer etching. Materials and reagents are varied systematically, so this pair needn't be a known or workable etch. A star marks what is bound to the surface. Each gas is the one written molecule, though some would condense or form dimers, as those of Al and Ga do strongly. Plane-wave PAW DFT on slabs in the DFT code, with no zero-point terms. A learned potential proposed the structures, r²SCAN+rVV10 converged them, and any other method is a single point on those. This sort missed our check against the temperatures at which chlorosilanes begin to exchange Cl for F on fluoride powders, which tests only an order. Over 14 cases, the path's highest point over the free reagent in r²SCAN+rVV10 put 16 of 22 like pairs (73%) in the measured order, where the mark was 75% and chance gives 50%. No other reagent or sort of surface was tested. Si(CH₃)₄, which doesn't react, lay above SiCl₄ on 5 of the 5 fluorides that have both values, where the mark was 5 of 6. No single step's measured barrier was found. RPBE has no dispersion term, so can put a state that dispersion binds, as it does a large adsorbed molecule, far too high. The methods' agreement is therefore also counted without it. A search with twice the effort and another seed led DFT to a highest saddle or a product over 0.1 eV lower in 8 of 28 repeated cases (by up to 1.19 eV), and to another sort of outcome in 3. On bare oxides alone, it found a lower one in 4 of 7. "], "members": [{"member": "C", "note": "F* + CCl₄ → Cl* + CFCl₃. It's on the prepared surface, which can rebuild to a lower form. Its own record lists a doubt.", "r²SCAN+rVV10": -0.47, "HSE06-D3(BJ)": -0.51, "rev-vdW-DF2": -0.35, "RPBE": 0.26, "ωB97M-V": -0.49}, {"member": "Ge", "note": "F* + GeCl₄ → Cl* + GeFCl₃. It's on the prepared surface, which can rebuild to a lower form. Its own record lists a doubt.", "r²SCAN+rVV10": -0.49, "HSE06-D3(BJ)": -0.6, "rev-vdW-DF2": -0.36, "RPBE": 0.34, "ωB97M-V": -0.53}, {"member": "Si", "note": "F* + SiCl₄ → Cl* + SiFCl₃. It's on the prepared surface, which can rebuild to a lower form. Its own record lists a doubt.", "r²SCAN+rVV10": -0.46, "HSE06-D3(BJ)": -0.58, "rev-vdW-DF2": -0.35, "RPBE": 0.33, "ωB97M-V": -0.5}, {"member": "Sn", "note": "F* + SnCl₄ → Cl* + SnFCl₃. It's on the prepared surface, which can rebuild to a lower form. Its own record lists a doubt.", "r²SCAN+rVV10": -0.56, "HSE06-D3(BJ)": -0.69, "rev-vdW-DF2": -0.4, "RPBE": 0.39, "ωB97M-V": -0.6}, {"member": "Ti", "note": "F* + TiCl₄ → Cl* + TiFCl₃. The gas is bound as an adduct, by its Ti to the surface's F. Once the gas had left, the ligand moved to another atom. It's on the prepared surface, which can rebuild to a lower form. Its own record lists a doubt.", "r²SCAN+rVV10": -0.97, "HSE06-D3(BJ)": -1.08, "rev-vdW-DF2": -0.43, "RPBE": 1.62, "ωB97M-V": -1.12}], "agreement": {"margin": 0.03, "all methods but RPBE": {"on_each_member's_sign": {"agree": 5, "disagree": 0}, "on_each_pair's_order": {"agree": 6, "disagree": 0, "too_close_to_tell": 4}}, "all methods": {"on_each_member's_sign": {"agree": 0, "disagree": 5}, "on_each_pair's_order": {"agree": 0, "disagree": 9, "too_close_to_tell": 1}}, "HSE06-D3(BJ) against r²SCAN+rVV10": {"on_each_member's_sign": {"agree": 5, "disagree": 0}, "on_each_pair's_order": {"agree": 7, "disagree": 0, "too_close_to_tell": 3}, "mean_difference": -0.102, "mean_absolute_difference_as_percent_of_the_mean_size": 17.3, "mean_absolute_difference_in_changes_between_members_as_percent_of_their_mean_size": 17.1}, "rev-vdW-DF2 against r²SCAN+rVV10": {"on_each_member's_sign": {"agree": 5, "disagree": 0}, "on_each_pair's_order": {"agree": 6, "disagree": 0, "too_close_to_tell": 4}, "mean_difference": 0.212, "mean_absolute_difference_as_percent_of_the_mean_size": 35.9, "mean_absolute_difference_in_changes_between_members_as_percent_of_their_mean_size": 81.1}, "ωB97M-V against r²SCAN+rVV10": {"on_each_member's_sign": {"agree": 5, "disagree": 0}, "on_each_pair's_order": {"agree": 7, "disagree": 0, "too_close_to_tell": 3}, "mean_difference": -0.058, "mean_absolute_difference_as_percent_of_the_mean_size": 9.8, "mean_absolute_difference_in_changes_between_members_as_percent_of_their_mean_size": 23.4}, "RPBE against r²SCAN+rVV10": {"on_each_member's_sign": {"agree": 0, "disagree": 5}, "on_each_pair's_order": {"agree": 0, "disagree": 7, "too_close_to_tell": 3}, "mean_difference": 1.18, "mean_absolute_difference_as_percent_of_the_mean_size": 199.7, "mean_absolute_difference_in_changes_between_members_as_percent_of_their_mean_size": 349.5}}}, {"quantity": "the reaction energy, in eV", "methods_and_checks": ["A model of a step in thermal atomic layer etching. Materials and reagents are varied systematically, so this pair needn't be a known or workable etch. A star marks what is bound to the surface. Each gas is the one written molecule, though some would condense or form dimers, as those of Al and Ga do strongly. Plane-wave PAW DFT on slabs in the DFT code, with no zero-point terms. A learned potential proposed the structures, r²SCAN+rVV10 converged them, and any other method is a single point on those. This sort missed our check against the temperatures at which chlorosilanes begin to exchange Cl for F on fluoride powders, which tests only an order. Over 14 cases, the path's highest point over the free reagent in r²SCAN+rVV10 put 16 of 22 like pairs (73%) in the measured order, where the mark was 75% and chance gives 50%. No other reagent or sort of surface was tested. Si(CH₃)₄, which doesn't react, lay above SiCl₄ on 5 of the 5 fluorides that have both values, where the mark was 5 of 6. No single step's measured barrier was found. RPBE has no dispersion term, so can put a state that dispersion binds, as it does a large adsorbed molecule, far too high. The methods' agreement is therefore also counted without it. A search with twice the effort and another seed led DFT to a highest saddle or a product over 0.1 eV lower in 8 of 28 repeated cases (by up to 1.19 eV), and to another sort of outcome in 3. On bare oxides alone, it found a lower one in 4 of 7. "], "members": [{"member": "C", "note": "F* + CCl₄ → Cl* + CFCl₃. It's on the prepared surface, which can rebuild to a lower form. The surface after is in the lowest form that was found with the ligand on that atom, and not the path's own. Its own record lists a doubt.", "r²SCAN+rVV10": 0.16, "rev-vdW-DF2": 0.25, "RPBE": 0.34, "HSE06-D3(BJ)": 0.09, "ωB97M-V": 0.16}, {"member": "Ge", "note": "F* + GeCl₄ → Cl* + GeFCl₃. It's on the prepared surface, which can rebuild to a lower form. The surface after is in the lowest form that was found with the ligand on that atom, and not the path's own. Its own record lists a doubt.", "r²SCAN+rVV10": 0.5, "rev-vdW-DF2": 0.53, "RPBE": 0.66, "HSE06-D3(BJ)": 0.45, "ωB97M-V": 0.48}, {"member": "Si", "note": "F* + SiCl₄ → Cl* + SiFCl₃. It's on the prepared surface, which can rebuild to a lower form. The surface after is in the lowest form that was found with the ligand on that atom, and not the path's own. Its own record lists a doubt.", "r²SCAN+rVV10": -0.12, "rev-vdW-DF2": -0.07, "RPBE": 0.1, "HSE06-D3(BJ)": -0.16, "ωB97M-V": -0.14}, {"member": "Sn", "note": "F* + SnCl₄ → Cl* + SnFCl₃. It's on the prepared surface, which can rebuild to a lower form. Its own record lists a doubt.", "r²SCAN+rVV10": 0.75, "HSE06-D3(BJ)": 0.71, "rev-vdW-DF2": 0.74, "RPBE": 0.86, "ωB97M-V": 0.74}, {"member": "Ti", "note": "F* + TiCl₄ → Cl* + TiFCl₃. Once the gas had left, the ligand moved to another atom. It's on the prepared surface, which can rebuild to a lower form. Its own record lists a doubt. ", "r²SCAN+rVV10": 0.13, "HSE06-D3(BJ)": 0.01, "rev-vdW-DF2": 0.13, "RPBE": 0.21, "ωB97M-V": 0.09}], "agreement": {"margin": 0.03, "all methods but RPBE": {"on_each_member's_sign": {"agree": 4, "disagree": 0, "too_close_to_tell": 1}, "on_each_pair's_order": {"agree": 9, "disagree": 0, "too_close_to_tell": 1}}, "all methods": {"on_each_member's_sign": {"agree": 3, "disagree": 1, "too_close_to_tell": 1}, "on_each_pair's_order": {"agree": 9, "disagree": 0, "too_close_to_tell": 1}}, "rev-vdW-DF2 against r²SCAN+rVV10": {"on_each_member's_sign": {"agree": 5, "disagree": 0}, "on_each_pair's_order": {"agree": 9, "disagree": 0, "too_close_to_tell": 1}, "mean_difference": 0.032, "mean_absolute_difference_as_percent_of_the_mean_size": 10.8, "mean_absolute_difference_in_changes_between_members_as_percent_of_their_mean_size": 11.8}, "HSE06-D3(BJ) against r²SCAN+rVV10": {"on_each_member's_sign": {"agree": 4, "disagree": 0, "too_close_to_tell": 1}, "on_each_pair's_order": {"agree": 9, "disagree": 0, "too_close_to_tell": 1}, "mean_difference": -0.064, "mean_absolute_difference_as_percent_of_the_mean_size": 19.3, "mean_absolute_difference_in_changes_between_members_as_percent_of_their_mean_size": 9.0}, "ωB97M-V against r²SCAN+rVV10": {"on_each_member's_sign": {"agree": 5, "disagree": 0}, "on_each_pair's_order": {"agree": 9, "disagree": 0, "too_close_to_tell": 1}, "mean_difference": -0.018, "mean_absolute_difference_as_percent_of_the_mean_size": 5.4, "mean_absolute_difference_in_changes_between_members_as_percent_of_their_mean_size": 4.3}, "RPBE against r²SCAN+rVV10": {"on_each_member's_sign": {"agree": 4, "disagree": 1}, "on_each_pair's_order": {"agree": 9, "disagree": 0, "too_close_to_tell": 1}, "mean_difference": 0.15, "mean_absolute_difference_as_percent_of_the_mean_size": 45.2, "mean_absolute_difference_in_changes_between_members_as_percent_of_their_mean_size": 16.6}}}]}